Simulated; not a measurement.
{"material": "amorphous SiO₂/largely crystalline HfO₂ with an oxide layer of 75% P and 25% Ta", "family": "dipole layers between amorphous silica and largely crystalline hafnia", "design": {"dopant": "Ta", "codopant": "P", "share": 75}, "added_cations_1e14_per_cm2": {"P": 5.44, "Ta": 1.81}, "method": "Learned potentials made this structure. NEP89 quenched the two films, and PET-MAD relaxed them, and then, with every mass set to 25 u, melted the middle of the stack at 5000 K, held it at 3200 K for 4.5 ps, cooled it to 1400 K in 9 ps and then to 100 K, and relaxed it. r²SCAN at 500 eV (PAW, Γ point, dipole correction) then relaxed it for up to 12 steps, towards 0.12 eV/Å. Atoms tagged 0 stayed where the potentials put them, and those tagged 2 moved as one body. The undoped stacks' and crystalline oxides' values were calculated beforehand in the DFT code, with the same PAW files. A threshold shift is the vacuum step of a blank, which is the same stack with a layer of HfO₂, less this stack's. In trials with P alone, no chain of bonds joined the silica to the hafnia in 3 of 16 cells. The shift of such a cell is that of two separate faces with the oxide between them, and not of a bonded gate stack.", "check_against_measurements": "This method missed its check: for six elements, differences between mean shifts were 0.32 V off, where 0.25 was allowed and predicting no change gives 0.44. That supports a large change's direction, and not its size. The other quantities are unchecked.", "limits": "There is no silicon channel, gate metal or fixed charge, and the layer was put at the interface by hand. The potentials have no explicit long-range electrostatics. PET-MAD's energies favour large dipoles more than r²SCAN's do, so it probably exaggerates differences between layers. The slab's free faces can set its gap. The melt's height is fixed by an assumed volume for each oxide, which the added thickness mostly repeats.", "note": "This is one small glass. Its step scatters from glass to glass by 0.6 to 1.2 V, depending on the layer, so only the mean of many is a prediction. A state's shares are as the DFT code divides it among the atoms, and another division would give other shares.", "zero_of_the_shifts": "The blank only adds HfO₂ to HfO₂, which should shift nothing, yet its vacuum step lies 0.26 ± 0.05 V from that of the stack with no layer, for an unknown cause. So the zero of these shifts is unsure by about that much, and those from the blank were mostly more negative than the measured ones.", "r2SCAN": {"vacuum_step_hafnia_less_silica_eV": -1.54, "slab_gap_eV": 1.548, "highest_filled_state_shares": {"O": 0.93, "Si": 0.07, "Hf": 0.0, "Ta": 0.0, "P": 0.0}, "lowest_empty_state_shares": {"O": 0.35, "Si": 0.0, "Hf": 0.02, "Ta": 0.6, "P": 0.03}, "threshold_shift_V": -0.289, "largest_force_left_eV_per_angstrom": 0.106, "dopants": {"P": {"effective_coordination_number": 3.92, "oxygen_bond_angstrom": 1.534, "share_of_its_oxygens_on_Si": 0.22, "share_of_its_oxygens_on_Hf": 0.57}, "Ta": {"effective_coordination_number": 4.63, "oxygen_bond_angstrom": 1.909, "share_of_its_oxygens_on_Si": 0.0, "share_of_its_oxygens_on_Hf": 0.7}}, "Si_O_Si_bridges": 45, "oxygens_on_one_Si": 6, "O_O_bonds": 0}, "structure_from_the_learned_potentials": {"cell_angstrom": [10.5, 10.5, 30.0], "elements": "O O Si O O Si O O O O Si Si O Si O O Si Si Si O Si O O O Si Si O O O O Si Si O O O O Si O O O O O Si O Si Si O Si O O O O Si O O O O O O O O Si O Si Si Si O O Si O O O O O Hf O O O O O O Hf Hf Hf Hf O Hf Hf O O O O O O O Hf O Hf O O O O O O Hf O Hf Hf O O Hf O Hf O O O O O Hf Hf Hf O O Hf O O O Hf O O O Hf Hf O O Hf O O O O Hf Hf O O O Ta Ta O O O O O O P P O P P O P O O O O O O O P O O O O", "tags": "1001110011011110011100101001010001101000000101000011000101100111111101012112212121111221111122222121122112221122212211111111222211122122121122221111111111111111111111111111", "positions_angstrom": [[10.48, 4.235, 11.612], [4.109, 6.675, 7.302], [1.584, 4.051, 7.825], [8.433, 9.21, 12.319], [7.33, 5.655, 10.974], [1.254, 3.629, 10.773], [2.352, 7.379, 5.548], [8.678, 5.124, 7.442], [3.855, 1.966, 10.174], [9.029, 2.762, 9.375], [1.629, 8.667, 6.269], [10.478, 5.636, 12.382], [0.46, 8.582, 12.942], [1.116, 9.522, 9.091], [5.491, 8.643, 12.286], [1.655, 8.47, 7.895], [7.398, 9.168, 8.358], [1.419, 7.996, 11.74], [8.008, 10.323, 11.256], [5.424, 1.364, 14.824], [3.836, 0.393, 6.127], [2.869, 3.189, 7.357], [2.993, 8.239, 11.983], [0.127, 3.354, 7.661], [4.416, 7.444, 12.104], [7.943, 5.652, 6.078], [7.91, 9.407, 5.258], [1.275, 6.385, 11.777], [6.96, 10.434, 7.438], [0.797, 8.564, 10.362], [5.672, 6.67, 7.722], [6.789, 10.482, 5.817], [5.194, 10.15, 5.577], [2.347, 10.425, 9.548], [4.178, 0.291, 12.873], [5.534, 3.272, 6.483], [9.385, 8.161, 13.014], [0.074, 8.82, 5.781], [6.182, 8.06, 8.417], [6.534, 6.389, 6.39], [7.602, 4.289, 5.206], [2.514, 9.981, 5.875], [3.943, 3.288, 6.127], [4.777, 10.131, 10.215], [9.007, 8.393, 5.984], [5.251, 10.144, 11.76], [3.984, 0.674, 7.732], [2.973, 6.073, 6.296], [8.116, 2.613, 7.108], [3.692, 1.853, 5.373], [0.861, 2.109, 10.412], [1.653, 4.4, 9.416], [9.042, 3.619, 7.956], [3.614, 4.779, 5.473], [7.008, 1.477, 5.173], [4.731, 6.538, 10.846], [8.846, 6.849, 5.431], [2.585, 3.66, 11.7], [9.166, 0.908, 11.125], [8.65, 8.45, 7.582], [5.913, 5.393, 8.69], [3.776, 0.583, 9.34], [10.407, 0.166, 8.91], [9.975, 1.494, 9.852], [4.056, 3.11, 11.297], [5.929, 5.444, 10.351], [9.258, 6.682, 12.38], [5.17, 4.053, 10.749], [7.038, 2.917, 5.942], [7.75, 9.622, 9.838], [1.665, 5.462, 7.047], [6.632, 0.475, 11.828], [0.496, 5.988, 24.821], [9.426, 5.094, 16.144], [3.236, 4.276, 20.577], [8.136, 7.729, 22.812], [5.415, 0.734, 23.007], [8.996, 4.262, 19.01], [8.18, 2.477, 24.767], [2.527, 8.637, 16.788], [0.49, 2.488, 24.826], [6.414, 0.706, 16.603], [3.455, 7.81, 20.41], [8.464, 5.933, 17.834], [4.753, 5.003, 17.305], [0.488, 9.491, 24.827], [6.888, 4.229, 24.394], [10.022, 7.616, 20.246], [3.912, 9.525, 21.275], [0.206, 5.43, 13.993], [8.869, 8.1, 14.57], [3.864, 6.02, 21.224], [8.136, 4.226, 22.809], [8.18, 9.474, 24.773], [5.415, 4.234, 23.004], [1.638, 7.739, 24.398], [0.165, 0.736, 23.01], [3.022, 0.716, 20.603], [2.886, 7.745, 22.811], [3.996, 2.474, 21.192], [6.575, 7.132, 14.594], [8.136, 0.726, 22.814], [5.415, 7.737, 23.006], [6.656, 0.672, 18.636], [1.716, 7.051, 17.734], [0.163, 7.738, 23.011], [4.3, 2.484, 23.293], [6.886, 7.729, 24.397], [3.979, 1.39, 18.982], [6.893, 2.509, 20.507], [1.636, 0.739, 24.401], [8.185, 5.973, 24.767], [9.551, 2.483, 23.296], [9.384, 2.556, 21.16], [5.739, 2.482, 24.821], [2.931, 9.49, 24.772], [5.21, 7.747, 19.6], [1.474, 4.115, 19.786], [7.973, 4.316, 20.782], [8.037, 0.546, 20.648], [0.066, 2.753, 19.548], [6.575, 5.387, 17.785], [6.661, 5.688, 21.01], [6.735, 7.685, 20.768], [2.887, 4.237, 22.808], [2.936, 5.989, 24.762], [2.934, 2.492, 24.77], [9.553, 5.983, 23.295], [3.262, 6.056, 18.402], [10.292, 6.848, 18.276], [8.162, 7.407, 19.403], [9.549, 9.486, 23.299], [6.885, 0.729, 24.398], [6.756, 9.694, 20.989], [5.743, 5.982, 24.818], [4.303, 5.986, 23.29], [9.531, 5.938, 21.195], [0.165, 4.234, 23.01], [9.474, 9.451, 21.047], [1.529, 7.646, 19.807], [1.641, 4.236, 24.396], [4.299, 9.486, 23.297], [5.738, 9.482, 24.825], [2.886, 0.743, 22.815], [1.252, 1.312, 20.188], [5.573, 2.27, 19.068], [2.011, 2.276, 16.17], [2.479, 0.597, 16.931], [5.805, 2.64, 17.227], [4.686, 10.02, 16.98], [5.399, 4.862, 15.155], [3.033, 9.621, 18.946], [4.424, 6.586, 13.539], [5.204, 6.336, 14.859], [9.665, 0.792, 17.47], [4.524, 6.848, 16.118], [3.251, 9.83, 17.436], [4.338, 1.536, 13.805], [2.96, 1.798, 14.502], [0.265, 4.978, 15.451], [0.741, 3.505, 15.338], [10.275, 9.975, 17.244], [1.339, 5.801, 16.156], [4.719, 4.055, 19.191], [0.277, 2.01, 17.399], [7.859, 7.558, 16.719], [4.63, 2.668, 12.81], [7.55, 8.136, 15.386], [3.096, 3.463, 16.881], [6.954, 9.512, 15.445], [9.242, 1.076, 18.961], [8.454, 1.153, 16.582]]}, "structure_after_r2SCAN": {"cell_angstrom": [10.5, 10.5, 30.0], "elements": "O O Si O O Si O O O O Si Si O Si O O Si Si Si O Si O O O Si Si O O O O Si Si O O O O Si O O O O O Si O Si Si O Si O O O O Si O O O O O O O O Si O Si Si Si O O Si O O O O O Hf O O O O O O Hf Hf Hf Hf O Hf Hf O O O O O O O Hf O Hf O O O O O O Hf O Hf Hf O O Hf O Hf O O O O O Hf Hf Hf O O Hf O O O Hf O O O Hf Hf O O Hf O O O O Hf Hf O O O Ta Ta O O O O O O P P O P P O P O O O O O O O P O O O O", "tags": "1001110011011110011100101001010001101000000101000011000101100111111101012112212121111221111122222121122112221122212211111111222211122122121122221111111111111111111111111111", "positions_angstrom": [[10.582, 4.169, 11.534], [4.109, 6.675, 7.302], [1.584, 4.051, 7.825], [8.574, 9.156, 12.288], [7.098, 5.911, 11.138], [1.365, 3.559, 10.736], [2.352, 7.379, 5.548], [8.678, 5.124, 7.442], [3.931, 1.893, 10.144], [9.057, 2.733, 9.367], [1.629, 8.667, 6.269], [10.613, 5.565, 12.296], [0.568, 8.487, 12.946], [1.157, 9.483, 9.121], [5.6, 8.474, 12.129], [1.655, 8.47, 7.895], [7.398, 9.168, 8.358], [1.534, 7.931, 11.741], [8.106, 10.272, 11.249], [5.569, 1.138, 14.669], [3.836, 0.393, 6.127], [2.869, 3.189, 7.357], [3.087, 8.224, 12.012], [0.127, 3.354, 7.661], [4.459, 7.33, 12.034], [7.943, 5.652, 6.078], [7.91, 9.407, 5.258], [1.452, 6.31, 11.791], [6.96, 10.434, 7.438], [0.866, 8.498, 10.378], [5.672, 6.67, 7.722], [6.789, 10.482, 5.817], [5.194, 10.15, 5.577], [2.415, 10.342, 9.596], [4.266, 0.127, 12.733], [5.534, 3.272, 6.483], [9.5, 8.047, 12.912], [0.074, 8.82, 5.781], [6.182, 8.06, 8.417], [6.534, 6.389, 6.39], [7.602, 4.289, 5.206], [2.514, 9.981, 5.875], [3.943, 3.288, 6.127], [4.897, 10.057, 10.108], [9.007, 8.393, 5.984], [5.36, 9.985, 11.65], [3.984, 0.674, 7.732], [2.973, 6.073, 6.296], [8.116, 2.613, 7.108], [3.692, 1.853, 5.373], [0.936, 2.06, 10.345], [1.724, 4.383, 9.405], [9.042, 3.619, 7.956], [3.614, 4.779, 5.473], [7.008, 1.477, 5.173], [4.507, 6.412, 10.744], [8.846, 6.849, 5.431], [2.684, 3.566, 11.676], [9.232, 0.894, 11.128], [8.65, 8.45, 7.582], [5.913, 5.393, 8.69], [3.829, 0.511, 9.33], [10.459, 0.128, 8.921], [10.021, 1.472, 9.835], [4.158, 3.029, 11.259], [5.86, 5.465, 10.356], [9.417, 6.62, 12.167], [5.262, 3.984, 10.717], [7.038, 2.917, 5.942], [7.822, 9.611, 9.819], [1.665, 5.462, 7.047], [6.708, 0.354, 11.827], [0.739, 5.638, 24.632], [9.622, 4.749, 16.06], [3.434, 3.931, 20.41], [8.379, 7.38, 22.623], [5.659, 0.384, 22.818], [9.206, 3.94, 18.847], [8.423, 2.128, 24.578], [2.665, 8.362, 16.577], [0.734, 2.139, 24.637], [6.548, 0.44, 16.42], [3.689, 7.446, 20.198], [8.66, 5.625, 17.687], [4.955, 4.702, 17.146], [0.732, 9.141, 24.638], [7.131, 3.879, 24.205], [10.257, 7.274, 20.091], [4.133, 9.169, 21.075], [0.215, 5.295, 13.904], [8.99, 7.836, 14.449], [4.087, 5.67, 21.04], [8.379, 3.877, 22.62], [8.423, 9.125, 24.584], [5.658, 3.884, 22.815], [1.881, 7.39, 24.209], [0.408, 0.386, 22.821], [3.225, 0.359, 20.402], [3.129, 7.396, 22.622], [4.24, 2.12, 20.99], [6.712, 6.864, 14.469], [8.379, 0.376, 22.625], [5.658, 7.387, 22.817], [6.799, 0.362, 18.437], [1.913, 6.762, 17.56], [0.406, 7.389, 22.822], [4.543, 2.135, 23.104], [7.13, 7.38, 24.208], [4.154, 1.07, 18.787], [7.106, 2.171, 20.337], [1.879, 0.389, 24.212], [8.428, 5.624, 24.578], [9.794, 2.134, 23.106], [9.617, 2.21, 20.97], [5.982, 2.132, 24.632], [3.174, 9.141, 24.582], [5.466, 7.409, 19.424], [1.675, 3.784, 19.612], [8.187, 3.967, 20.606], [8.265, 0.21, 20.466], [0.276, 2.425, 19.344], [6.779, 5.044, 17.624], [6.899, 5.355, 20.863], [6.969, 7.351, 20.605], [3.13, 3.887, 22.619], [3.18, 5.639, 24.573], [3.177, 2.142, 24.581], [9.796, 5.633, 23.106], [3.457, 5.786, 18.27], [10.504, 6.534, 18.117], [8.395, 7.077, 19.25], [9.792, 9.136, 23.11], [7.128, 0.379, 24.209], [6.988, 9.368, 20.819], [5.986, 5.633, 24.629], [4.546, 5.636, 23.1], [9.779, 5.583, 21.018], [0.408, 3.884, 22.821], [9.706, 9.121, 20.87], [1.74, 7.345, 19.644], [1.884, 3.887, 24.207], [4.542, 9.136, 23.108], [5.981, 9.132, 24.636], [3.129, 0.393, 22.626], [1.461, 0.981, 19.99], [5.743, 1.955, 18.92], [2.141, 2.017, 16.01], [2.594, 0.326, 16.782], [5.954, 2.373, 17.08], [4.811, 9.759, 16.753], [5.483, 4.62, 14.969], [3.219, 9.302, 18.742], [4.506, 6.462, 13.467], [5.323, 6.11, 14.733], [9.796, 0.527, 17.235], [4.715, 6.592, 16.042], [3.387, 9.555, 17.226], [4.468, 1.344, 13.674], [3.097, 1.562, 14.374], [0.428, 4.716, 15.298], [0.932, 3.269, 15.088], [10.395, 9.724, 16.923], [1.523, 5.53, 15.985], [4.902, 3.749, 19.024], [0.404, 1.759, 17.194], [8.009, 7.252, 16.593], [4.754, 2.516, 12.734], [7.684, 7.846, 15.268], [3.222, 3.192, 16.747], [7.093, 9.226, 15.337], [9.426, 0.735, 18.754], [8.576, 0.941, 16.395]]}, "run_times": ["melt and quench of 2 cells with the learned potential PET-MAD, 64 runs (172 atoms): 2,113 to 5,304 s each on 4 vCPUs (AMD EPYC, Intel Xeon).", "r²SCAN relaxation, 128 runs (172 atoms): 117 to 1,075 s each on 16 vCPUs (AMD EPYC, Intel Xeon).", "HSE06 single point, 4 runs (172 atoms): 440 to 732 s each on 16 vCPUs (AMD EPYC, Intel Xeon)."]}